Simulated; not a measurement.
{"formula": "BaSrMo2O8", "space_group": "I-4m2", "property": "Bader charges", "method": {"name": "r²SCAN, with Bader's analysis of the density", "program": "our DFT code", "known_error": "In our tests on over 100 crystals, our DFT code's and VASP's mean charges of an element differed by 0.01 e in the median, and by about 0.3 e at most, in perchlorates, where our DFT code's match a calculation with all the electrons."}, "notes": ["A Bader charge is not an oxidation state: in a salt it's usually smaller, and in an alloy it also counts how the atoms share the space.", "Our own script averages the atoms' charges, and gives any maximum of the density on a bond between two like atoms of a non-metal or metalloid to those atoms.", "The remaining notes are on the crystal's structure and ground state.", "In a wide-gap oxide of Ti, V, Nb, Ta, Mo or W, the gap in r²SCAN is typically 0 to 15% below the measured edge of absorption, by our tests."], "values": {"mean_charges_e": {"Ba": 1.67, "Sr": 1.71, "Mo": 2.7, "O": -1.1}, "mean_basin_volumes_Å3": {"Ba": 23.4, "Sr": 17.7, "Mo": 11.3, "O": 19.0}}, "structure": {"cell": {"a": 7.859, "c": 6.988}, "sites": [["Ba", "2a", 0, 0, 0], ["Sr", "2c", 0, 0.5, 0.25], ["Mo", "2b", 0, 0, 0.5], ["Mo", "2d", 0, 0.5, 0.75], ["O", "8i", 0.18, 0, 0.6526], ["O", "8i", 0.3255, 0, 0.0907]], "relaxed_in": "r²SCAN", "starting_structure": "a calculated one from the Alexandria database"}, "ground_state": {"method": "r²SCAN", "program": "our DFT code", "energy_above_hull_meV_per_atom": 50, "magnetic_order": "none"}, "run_times": {"this_property": ["Our DFT code, r²SCAN single point with Bader charges (12 atoms, 192 k-points): 17 s on 4 vCPUs (AMD EPYC)."]}}